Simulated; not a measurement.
{"formula": "RbNp2Cl6", "space_group": "P-1", "property": "band gap", "method": {"name": "HSE06, without phonons or spin–orbit coupling", "program": "dft", "known_error": "We have no test on such magnets, and in our tests on four magnetic dioxides of actinides HSE06 missed the measured gap by 0.3 eV on average."}, "notes": ["Whether the gap is direct is judged in the zone of the magnetic cell, which is twice as large as the crystal's primitive cell and folds its bands.", "Spin–orbit coupling, which is left out, splits a partly filled f shell, and may change this gap markedly.", "The remaining notes are on the crystal's structure and ground state.", "A partly filled 5f shell has several states in r²SCAN, and a calculation can end in one that is up to 0.1 eV per atom above the lowest, with another gap and another ranking of the magnetic orders. An order of the 5f electrons can distort a crystal far more here than it really does: in our tests it strained a cubic one by 3.5%.", "The ground state's moments on neptunium are the spins alone, without the orbital moments that spin–orbit coupling brings. The real moments on neptunium, and their order, may be quite different, or they may vanish.", "r²SCAN puts the filled 5f levels of neptunium too high and the empty ones too low, so the real gap may be much wider than r²SCAN's, as it was by 1.5 to 2 eV in our tests of three dioxides.", "r²SCAN+rVV10 can choose the wrong magnetic order, or give one to a crystal that really has none."], "caution": "The crystal's structure or ground state is in some doubt; see the notes after the results.", "structure": {"cell": {"a": 5.5, "b": 7.326, "c": 7.371, "alpha": 86.43, "beta": 69.6, "gamma": 83.16}, "sites": [["Rb", "1a", 0, 0, 0], ["Np", "2i", 0.4032, 0.5076, 0.3118], ["Cl", "2i", 0.1044, 0.3598, 0.6871], ["Cl", "2i", 0.2805, 0.7881, 0.5854], ["Cl", "2i", 0.4488, 0.2582, 0.0195]], "relaxed_in": "r²SCAN+rVV10", "starting_structure": "a calculated one from the Alexandria database"}, "values": {"band_gap_eV": 2.24, "gap_type": "indirect", "least_direct_gap_eV": 2.33, "band_gap_with_spin_orbit_eV": null}, "ground_state": {"method": "r²SCAN+rVV10", "program": "dft", "energy_above_hull_meV_per_atom": 90, "band_gap_eV": 1.28, "band_gap_with_spin_orbit_eV": 1.3, "magnetic_order": "antiferromagnetic"}, "notes_on_the_results": {"notes": ["HSE06 with spin–orbit coupling isn't set up here for magnets. The change that the coupling makes in r²SCAN+rVV10 would leave a gap of 2.26 eV, but what it does to this partly filled shell there needn't hold in HSE06.", "The remaining notes are on the crystal's structure and ground state.", "The crystal's relaxation began in space group P-31m with 9 atoms in the primitive cell, and didn't keep that symmetry.", "Against the structure on which the magnetic orders were first compared, the lowest one's relaxation strains the crystal by up to 26.4% and shifts atoms by up to 1.21 Å."]}, "run_times": {"this_property": ["HSE06 single point with band energies, 2 runs (18 atoms, 18 k-points, bands at 7 k-points, spin-polarised): 9.1 to 23 min each on 32 vCPUs.", "PBEsol+U single point, 2 runs (18 atoms, 8 k-points, spin-polarised): 15 s to 2.7 min each on 4 vCPUs (AMD EPYC).", "PBEsol+U search for the lowest filling of the orbitals (18 atoms, 8 k-points, spin-polarised, light settings): 4.1 min on 4 vCPUs (AMD EPYC).", "Together these used 18 vCPU-hours."]}}